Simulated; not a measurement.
{"series": "Knocking H, kicked with any ligands of its own, off Si(100)-(2×1), with one H on each dimer atom, along the normal, after a modification (6 in the cell, or 5.1 per nm²)", "what_changes": "the modifier, and with it the site", "about": "These values are gathered from the members' own records, and the series may have further members that aren't given here. A pair of members is compared in the methods that have both. The methods disagree on it if two put it in opposite orders, each by more than any stated margin, and it's otherwise too close to tell if one is within that margin. Signs are counted likewise. A percentage is null where the mean size is within the margin. Agreement between methods doesn't show that they're right.", "quantities": [{"quantity": "the least kick that takes it off, in eV", "methods_and_checks": ["Molecular dynamics in r²SCAN in VASP, on few k-points, with each threshold found to within 3%. Where surfaces are compared, each has one site, chosen for its few bonds to the host, and beside a foreign atom if any is. It needn't be the easiest site. A group's atoms all get the same velocity, and the threshold for a recoil of just one of them could be quite different. A sample was searched again in other functionals. Three thresholds in r²SCAN were checked against electron-beam damage. A threshold's largest part is the energy to free an atom, which was checked by 24 elements' cohesive energies, without zero-point or spin–orbit terms. In r²SCAN those are a mean of 0.36 eV (6%) off, and the differences between elements 0.51 eV (25%), of which 94% have the right sign. The three thresholds meet the marks that were set beforehand, but those differences miss theirs, of 20%, so a comparison between elemental solids is rough."], "members": [{"member": "added HCl: H from atom 75, with 1 bond to Si", "r²SCAN": 4.02}, {"member": "added HF: H from atom 91, with 1 bond to Si", "r²SCAN": 4.23}]}, {"quantity": "the frozen removal energy, in eV", "methods_and_checks": ["In VASP, on few k-points. The energy to take the kicked atoms far away with every atom frozen, theirs and the slab's, as single points on the r²SCAN structure. The slab and the free atoms are each neutral, and each the lowest that a few starting spins led to. The other methods start from r²SCAN's electronic states, and only rVV10 has long-range dispersion. Nothing relaxes, so it's more than a desorption energy. It can't be measured."], "members": [{"member": "added HCl: H from atom 75, with 1 bond to Si", "r²SCAN": 3.81, "r²SCAN+rVV10": 3.82, "PBEsol": 3.81, "RPBE": 3.65, "HSE06": 3.78}, {"member": "added HF: H from atom 91, with 1 bond to Si", "r²SCAN": 3.85, "r²SCAN+rVV10": 3.86, "PBEsol": 3.87, "RPBE": 3.71, "HSE06": 3.83}], "agreement": {"margin": 0.1, "all methods": {"on_each_member's_sign": {"agree": 2, "disagree": 0}, "on_each_pair's_order": {"agree": 0, "disagree": 0, "too_close_to_tell": 1}}, "r²SCAN+rVV10 against r²SCAN": {"on_each_member's_sign": {"agree": 2, "disagree": 0}, "on_each_pair's_order": {"agree": 0, "disagree": 0, "too_close_to_tell": 1}, "mean_difference": 0.01, "mean_absolute_difference_as_percent_of_the_mean_size": 0.3, "mean_absolute_difference_in_changes_between_members_as_percent_of_their_mean_size": null}, "PBEsol against r²SCAN": {"on_each_member's_sign": {"agree": 2, "disagree": 0}, "on_each_pair's_order": {"agree": 0, "disagree": 0, "too_close_to_tell": 1}, "mean_difference": 0.01, "mean_absolute_difference_as_percent_of_the_mean_size": 0.3, "mean_absolute_difference_in_changes_between_members_as_percent_of_their_mean_size": null}, "RPBE against r²SCAN": {"on_each_member's_sign": {"agree": 2, "disagree": 0}, "on_each_pair's_order": {"agree": 0, "disagree": 0, "too_close_to_tell": 1}, "mean_difference": -0.15, "mean_absolute_difference_as_percent_of_the_mean_size": 3.9, "mean_absolute_difference_in_changes_between_members_as_percent_of_their_mean_size": null}, "HSE06 against r²SCAN": {"on_each_member's_sign": {"agree": 2, "disagree": 0}, "on_each_pair's_order": {"agree": 0, "disagree": 0, "too_close_to_tell": 1}, "mean_difference": -0.025, "mean_absolute_difference_as_percent_of_the_mean_size": 0.7, "mean_absolute_difference_in_changes_between_members_as_percent_of_their_mean_size": null}}}]}